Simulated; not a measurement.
{"formula": "AgInSe2", "space_group": "I-42d", "property": "Seebeck coefficient against doping and temperature", "of": {"carriers": "holes"}, "method": {"name": "Boltzmann equation at a constant relaxation time, on r²SCAN's bands with spin–orbit coupling and without rVV10", "program": "The DFT code and BoltzTraP2 26.3.1", "known_error": "In our tests on 18 doped crystals with gaps under 1 eV in r²SCAN, it missed 76 measured coefficients by 24 μV/K in the median, and nine in ten by under 100."}, "notes": ["BoltzTraP2 interpolated the bands from 124 k-points that symmetry leaves distinct, and misses further points near the edges by about 1 meV.", "The undoped values hang on the gap, and the coefficient above all on the assumption that electrons and holes have the same relaxation time. At 300 K they hold only for a perfect crystal, since a real one's defects can outnumber so few carriers.", "Each mass is that of one parabolic band with as many holes and the same conductivity or Seebeck coefficient. Those are of the holes alone, and count the undoped crystal's own among them.", "The values without an axis are for grains of all orientations side by side.", "While one sign of carrier conducts, the coefficient depends on how the relaxation time changes with energy, and not on its length. The second set of values has scattering in proportion to the density of states, which in doped crystals missed measurements by more, nearly always falling short, and sometimes had the wrong sign.", "Doping only moves the Fermi level in the static crystal's bands, which is crude at 10²¹ per cm³. Phonon drag and polarons are left out, and whether the crystal can be so doped or so heated isn't calculated.", "The remaining notes are on the crystal's structure and ground state.", "r²SCAN+rVV10 puts Cu's and Ag's filled d levels too high, so such a compound's gap is typically 0.6 to 1.1 eV too narrow, and can close."], "caution": "Some of these results are doubtful; see the notes after them.", "structure": {"cell": {"a": 6.124, "c": 11.774}, "sites": [["Ag", "4a", 0, 0, 0], ["In", "4b", 0, 0, 0.5], ["Se", "8d", 0.2556, 0.25, 0.125]], "relaxed_in": "r²SCAN+rVV10", "starting_structure": "a measured one from the Crystallography Open Database"}, "values": {"net_doping_per_cm3": [1e+18, 1e+19, 1e+20, 1e+21], "seebeck_coefficient_microvolt_per_K": {"300 K": [428, 247, 124, 56], "600 K": [238, 391, 224, 106], "900 K": [-142, 264, 294, 144]}, "seebeck_coefficient_with_scattering_by_density_of_states_microvolt_per_K": {"300 K": [312, 134, 36, 10], "600 K": [-365, 121, 99, 26], "900 K": [-206, -276, 52, 46]}, "seebeck_coefficient_by_axis_microvolt_per_K": {"a": {"300 K": [472, 284, 135, 54], "600 K": [237, 407, 232, 104], "900 K": [-144, 268, 298, 143]}, "c": {"300 K": [390, 210, 105, 58], "600 K": [240, 366, 211, 108], "900 K": [-140, 258, 287, 146]}}, "conductivity_over_relaxation_time_1e18_per_ohm_m_s": {"300 K": [0.054, 0.5, 3.7, 26], "600 K": [0.057, 0.36, 3.2, 24], "900 K": [0.44, 0.4, 2.8, 22]}, "conductivity_over_relaxation_time_by_axis_1e18_per_ohm_m_s": {"a": {"300 K": [0.038, 0.37, 3.5, 25], "600 K": [0.052, 0.32, 3.1, 24], "900 K": [0.42, 0.37, 2.6, 22]}, "c": {"300 K": [0.087, 0.74, 4.1, 27], "600 K": [0.067, 0.43, 3.5, 26], "900 K": [0.48, 0.44, 3.0, 23]}}, "undoped_seebeck_coefficient_microvolt_per_K": {"300 K": -467, "600 K": -253, "900 K": -175}, "undoped_seebeck_coefficient_with_scattering_by_density_of_states_microvolt_per_K": {"300 K": -613, "600 K": -295, "900 K": -188}, "undoped_seebeck_coefficient_by_axis_microvolt_per_K": {"a": {"300 K": -516, "600 K": -258, "900 K": -176}, "c": {"300 K": -395, "600 K": -244, "900 K": -172}}, "undoped_conductivity_over_relaxation_time_1e18_per_ohm_m_s": {"300 K": 0.00075, "600 K": 0.084, "900 K": 0.52}, "undoped_conductivity_over_relaxation_time_by_axis_1e18_per_ohm_m_s": {"a": {"300 K": 0.00068, "600 K": 0.079, "900 K": 0.49}, "c": {"300 K": 0.00091, "600 K": 0.094, "900 K": 0.56}}, "undoped_carriers_of_each_sign_per_cm3": {"300 K": 1800000000000000.0, "600 K": 2.5e+17, "900 K": 1.9e+18}, "fermi_level_below_the_valence_band_top_eV": {"300 K": [-0.06, 0.0, 0.09, 0.27], "600 K": [-0.2, -0.08, 0.05, 0.25], "900 K": [-0.32, -0.2, -0.02, 0.21]}, "conductivity_mass_in_electron_masses": {"300 K": [0.52, 0.57, 0.76, 1.1], "600 K": [0.78, 0.79, 0.87, 1.2], "900 K": [0.98, 0.98, 1.0, 1.3]}, "seebeck_mass_in_electron_masses": {"300 K": [0.6, 0.66, 1.0, 1.9], "600 K": [1.1, 1.1, 1.3, 1.9], "900 K": [1.4, 1.4, 1.5, 1.9]}, "highest_power_factor_over_relaxation_time_1e10_W_per_m_K2_s": {"300 K": 8.0, "600 K": 27, "900 K": 46}, "doping_at_that_power_factor_per_cm3": {"300 K": 1e+21, "600 K": 1e+21, "900 K": 1e+21}, "seebeck_coefficient_at_that_power_factor_microvolt_per_K": {"300 K": 56, "600 K": 106, "900 K": 144}, "with_a_coefficient_of_at_least_100_microvolt_per_K": {"highest_power_factor_over_relaxation_time_1e10_W_per_m_K2_s": {"300 K": 6.5}, "doping_at_that_power_factor_per_cm3": {"300 K": 2e+20}, "seebeck_coefficient_at_that_power_factor_microvolt_per_K": {"300 K": 101}}, "gap_of_these_bands_eV": 0.37}, "ground_state": {"method": "r²SCAN+rVV10", "program": "dft", "energy_above_hull_meV_per_atom": 0, "magnetic_order": "none"}, "notes_on_the_results": {"notes": ["The undoped crystal's own electrons and holes change the coefficient by 10 μV/K or more up to 10¹⁸ per cm³ at 600 K and up to 10¹⁹ at 900 K, and the second set's often at heavier doping and lower temperature too. Those values, of which some even have their sign reversed, hang on the gap, and on giving electrons and holes the same relaxation time. r²SCAN usually makes a gap too narrow. HSE06 gives these bands a gap of 0.90 eV.", "The bands have a gap of 0.37 eV, against a gap of 0.41 eV without spin–orbit coupling.", "Within 0.3 eV of their top, the valence bands have maxima at Γ (one valley) and at Γ (one valley, 0.14 eV lower).", "The highest power factor is sought among the dopings of 10¹⁷ to 10²¹ per cm³ that give the coefficient the carriers' own sign, and leave the Fermi level within 0.5 eV of the gap. At 300, 600 and 900 K it is still rising at one of those limits. At 300 K its coefficient is under 100 μV/K in size, so the carriers' own conduction of heat would leave a poor thermoelectric."]}, "run_times": {"this_property": ["r²SCAN single point, 2 runs (8 atoms): 12 s (75 k-points) and 18 s (200 k-points) on 4 vCPUs (AMD EPYC).", "r²SCAN single point with band energies, 2 runs (8 atoms, 5×5×5 k-mesh): 8 s (bands at 3 k-points) and 47 s (bands at 70 k-points) on 4 vCPUs (AMD EPYC).", "r²SCAN+SOC single point with band energies, 4 runs (8 atoms, 5×5×5 k-mesh): from 21 s (bands at 16 k-points) to 39 s (bands at 67 k-points) on 16 vCPUs (AMD EPYC), summing to 1.9 min.", "BoltzTraP2, band interpolation and Boltzmann transport (8 atoms, 10 bands, 124 irreducible k-points): 8 s on 4 vCPUs (AMD EPYC).", "BoltzTraP2, band interpolation and search for valleys (8 atoms, 10 bands, 124 irreducible k-points): 8 s on 4 vCPUs (AMD EPYC).", "Together these used 38 vCPU-minutes."]}}